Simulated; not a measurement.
{"formula": "Ba3CoSn2O9", "space_group": "P-3m1", "property": "Bader charges", "method": {"name": "r²SCAN+U (U = 2.3 eV on Co), with Bader's analysis of the density", "program": "our DFT code", "known_error": "In our tests on over 100 crystals, our DFT code's and VASP's mean charges of an element differed by 0.01 e in the median, and by about 0.3 e at most, in perchlorates, where our DFT code's match a calculation with all the electrons."}, "notes": ["Sites are numbered by element in the order of the structure's list, and are given only where an element's atoms differ by 0.05 e or more.", "A Bader charge is not an oxidation state: in a salt it's usually smaller, and in an alloy it also counts how the atoms share the space.", "Our own script averages the atoms' charges, and gives any maximum of the density on a bond between two like atoms of a non-metal or metalloid to those atoms.", "The values leave out spin–orbit coupling.", "The remaining notes are on the crystal's structure and ground state.", "In our tests on oxides, the gap in r²SCAN with a U missed measured ones by 0.5 eV on average, and was about as often too wide as too narrow.", "r²SCAN+U can choose the wrong magnetic order, or give one to a crystal that really has none."], "caution": "The crystal's structure or ground state is in some doubt; see the notes after the results.", "structure": {"cell": {"a": 5.767, "c": 7.069}, "sites": [["Ba", "1a", 0, 0, 0], ["Ba", "2d", "1/3", "2/3", 0.3385], ["Co", "1b", 0, 0, 0.5], ["Sn", "2d", "1/3", "2/3", 0.8301], ["O", "3e", 0.5, 0, 0], ["O", "6i", 0.1628, 0.8372, 0.6615]], "relaxed_in": "r²SCAN+U (U = 2.3 eV on Co)", "starting_structure": "a calculated one from the Alexandria database"}, "values": {"mean_charges_e": {"Ba": 1.59, "Co": 1.88, "Sn": 2.55, "O": -1.31}, "charges_of_unlike_sites_e": {"O1": -1.38, "O2": -1.27}, "mean_basin_volumes_Å3": {"Ba": 21.1, "Co": 7.2, "Sn": 9.6, "O": 12.7}}, "ground_state": {"method": "r²SCAN+U", "program": "our DFT code", "energy_above_hull_meV_per_atom": 93, "magnetic_order": "antiferromagnetic", "kind_of_order_is_decided_in_this_method": false}, "notes_on_the_results": {"notes": ["The remaining notes are on the crystal's structure and ground state.", "A non-collinear magnetic order, of which none was calculated, is likely to be lower."]}, "run_times": {"this_property": ["Our DFT code, r²SCAN+U single point with Bader charges (30 atoms, 96 k-points, spin-polarised): 98 s on 16 vCPUs (AMD EPYC)."]}}